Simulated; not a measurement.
{"formula": "UFeGe", "space_group": "P2_1/m", "property": "band gap", "method": {"name": "HSE06, without phonons or spin–orbit coupling", "program": "dft", "known_error": "In our tests HSE06 closed several narrow gaps, of up to 0.3 eV, and an optical one of 0.75 eV. A zero can also be false where the real crystal has a lower symmetry."}, "notes": ["The remaining notes are on the crystal's structure and ground state.", "A partly filled 5f shell has several states in r²SCAN, and a calculation can end in one that is up to 0.1 eV per atom above the lowest, with another gap and another ranking of the magnetic orders. In our tests, r²SCAN's volumes for metals with moments on uranium ran from 4% too small to 7% too large.", "DFT can miss strong correlation in the 5f bands of uranium, so the real states at the Fermi level may be quite different.", "r²SCAN can give a metal moments that are too large, or that the real one lacks, and can choose the wrong order."], "caution": "Some of these results are doubtful; see the notes after them.", "values": {"band_gap_eV": 0.0}, "measured": ["Measured: band gap 0 eV (a metal, no gap)."], "structure": {"cell": {"a": 6.89, "b": 4.445, "c": 7.06, "beta": 93.71}, "sites": [["U", "2e", 0.1893, 0.25, 0.4816], ["U", "2e", 0.2787, 0.25, 0.9664], ["Fe", "2e", 0.5408, 0.25, 0.6505], ["Fe", "2e", 0.9713, 0.25, 0.2654], ["Ge", "2e", 0.5994, 0.25, 0.2938], ["Ge", "2e", 0.8781, 0.25, 0.8045]], "relaxed_in": "r²SCAN", "starting_structure": "a calculated one from the Materials Project"}, "ground_state": {"method": "r²SCAN", "program": "dft", "energy_above_hull_meV_per_atom": 0, "band_gap_eV": 0.0, "band_gap_with_spin_orbit_eV": 0.0, "magnetic_order": "antiferromagnetic", "kind_of_order_is_decided_in_this_method": false}, "notes_on_the_results": {"notes": ["HSE06's state is the lower of two that were found with the d or f orbitals filled differently, by 1 meV per atom.", "The remaining notes are on the crystal's structure and ground state.", "The ground state's moments on uranium are the spins alone, without the orbital moments that spin–orbit coupling brings. The real moments on uranium, and their order, may be quite different, and in many such metals they vanish.", "The magnetic order is undecided, since the lowest states are too close to rank with confidence.", "In its magnetic order, a distortion strains the crystal by up to 1.3% and shifts atoms by up to 0.05 Å, which is averaged out in the structure that is given."]}, "run_times": {"this_property": ["HSE06 single point with band energies, 2 runs (24 atoms, 36 k-points, bands at 11 k-points, spin-polarised): 73 min to 2.4 h each on 32 vCPUs (AMD EPYC).", "PBEsol+U single point, 3 runs (24 atoms, 8 k-points, spin-polarised): 61 s to 2.1 min each on 4 vCPUs (AMD EPYC), summing to 5.2 min.", "PBEsol+U search for the lowest filling of the orbitals (24 atoms, 8 k-points, spin-polarised, light settings): 2.9 min on 16 vCPUs (AMD EPYC).", "HSE06 single point with band energies, with its SCF unconverged, 4 runs (24 atoms, 36 k-points, bands at 11 k-points, spin-polarised): 10 to 15 min each on 32 vCPUs (AMD EPYC), summing to 54 min.", "Together these used 146 vCPU-hours."]}}